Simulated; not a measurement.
{"title": "Br* + H* → HBr(g), at the two atoms of one dimer (Ge–Br and Ge–H) on otherwise H-covered Ge(001)-2×1", "sort": "recombinative desorption", "process": "epitaxy on Ge from the vapour, or its doping, pretreatment or contamination", "equation": "Br* + H* → HBr(g)", "surface": "H-covered Ge(001)-2×1: rows of dimers, eight to a cell. Each dangling bond bears H, except at the reacting site. The site is the two atoms of one dimer (Ge and Ge), of which the first bears Br and the second H. In the equation, * marks a group on the surface.", "series": [{"series": "recombinative desorption, as the reaction changes (crystal: Ge; face: (001)-2×1; cover of the other sites: H; site: the two atoms of one dimer)", "what_changes": "the reaction", "here": "Br* + H* → HBr(g), at the two atoms of one dimer (Ge–Br and Ge–H)"}, {"series": "recombinative desorption, as the crystal changes (reaction: Br* + H* → HBr(g); face: (001)-2×1; cover of the other sites: H; site: the two atoms of one dimer)", "what_changes": "the crystal", "here": "Ge, at the two atoms of one dimer (Ge–Br and Ge–H)"}, {"series": "recombinative desorption, as the cover of the other sites changes (reaction: Br* + H* → HBr(g); crystal: Ge; face: (001)-2×1; at the two atoms of one dimer (Ge–Br and Ge–H))", "what_changes": "the cover of the other sites", "here": "H"}, {"series": "recombinative desorption, as the face changes (reaction: Br* + H* → HBr(g); crystal: Ge; cover of the other sites: H)", "what_changes": "the face", "here": "(001)-2×1, at the two atoms of one dimer (Ge–Br and Ge–H)"}, {"series": "recombinative desorption, as the site changes (reaction: Br* + H* → HBr(g); crystal: Ge; face: (001)-2×1; cover of the other sites: H)", "what_changes": "the site", "here": "at the two atoms of one dimer (Ge–Br and Ge–H)"}, {"series": "recombinative desorption, as the site's atoms change (reaction: Br* + H* → HBr(g); crystal: Ge; face: (001)-2×1; cover of the other sites: H; site: the two atoms of one dimer)", "what_changes": "the site's atoms", "here": "at the two atoms of one dimer (Ge–Br and Ge–H)"}], "method": {"slab": "The slab has 7 atomic layers, and was built at the bulk's r²SCAN+rVV10 lattice constants. Its lowest two layers are held, as is the underside's ending of H. The top's reconstruction and cover were chosen, and weren't tested against others. For this record DFT relaxed all but the 64 held atoms of the slab's 160 (Ge₁₁₂H₄₇Br), in a periodic cell of 16.00 by 16.00 Å at 90° (2.56 nm²) that is 25 Å high.", "dft": "Plane-wave PAW DFT in our DFT code, with a cutoff of 510 eV (around which the plane waves fade out), the single k-point (0.25, 0.25), Gaussian smearing of 0.02 eV and a dipole correction. Each gas is one molecule in a box, at the same cutoff. Structures were converged on r²SCAN+rVV10's own forces, to 0.03 eV/Å unless a doubt says otherwise, by our optimiser, in which a learned potential only chooses the next point. Each energy is then a single point with a search for lower electronic states, magnetic ones included. The values in HSE06-D3(BJ), rev-vdW-DF2 and RPBE are such single points on r²SCAN+rVV10's structures, and not those methods' own minima or saddles. RPBE has no dispersion term, so can put a state that dispersion binds, as it does a large adsorbed molecule, far too high.", "search": "Paths were searched with the potential PET-MAD (PET-MAD-S 1.6, learned from r²SCAN without spin), with D3(BJ) added. From 3 choices of reacting atoms it relaxed 189 poses with the bonds half made, tried to climb from 3 of them to saddles, and drove the bonds from 20 other starts, and found 22 paths, repeats included. One of the lowest paths was then tried in DFT. Each saddle has a negative curvature in DFT, and was followed down on both sides. A lower path, or another reaction altogether, may exist.", "clusters": "A value “on a cluster” is the slab's in HSE06-D3(BJ), plus the named method's less HSE06-D3(BJ)'s on H13BrGe9, which is cut from each structure around the reacting atoms, with H on its 12 cut bonds. A gas is its own cluster. Those runs are our DFT code's, all-electron and scalar-relativistic, with the functionals in x2c-TZVPPall with added diffuse functions, and with no counterpoise correction. Whatever the cluster leaves out, such as most of a molecule's binding by dispersion, stays the hybrid's. As a test of the cut, the change from r²SCAN+rVV10 to HSE06-D3(BJ) in the barrier differs by 0.01 eV between cluster and slab, or 1% of that value.", "zero_point_terms": "They are harmonic, from the vibrations of 8 atoms at and around the reacting bonds, with all the others held. Each is for r²SCAN+rVV10's own states, and needn't suit a method whose value is between others."}, "known_errors": ["This sort of step missed our check against measurements. Against 6 measured barriers to the desorption of H₂ from Si, Ge and diamond, and of HCl and HBr from Ge, with zero-point terms added and the lowest of our mechanisms for each, r²SCAN+rVV10 was off by 0.33 eV on average (15% of their mean size), and too high in 4. On the same structures the error was 0.34 eV (15%) in HSE06-D3(BJ), 0.43 eV (19%) in rev-vdW-DF2, 0.49 eV (21%) in RPBE. Of 8 differences over 0.3 eV between those cases, r²SCAN+rVV10 had the right sign in 8, and was off by 0.63 eV (39%) on average. Most of the references rest on desorption peaks with an assumed prefactor, and are uncertain by about 15%. The largest misses, on diamond, are each for one mechanism. ", "In 94 random steps of this kind, a second search with two to four times the tries found a path more than 0.1 eV lower, or one with no barrier, in 6, where barriers averaged 1.0 eV. Six slower ones hadn't ended, and neither search can find a mechanism that wasn't among its routes.", "On our structures, mostly of non-metals, VASP's single points repeated 133 of r²SCAN+rVV10's barriers to 0.008 eV on average (1% of their mean size), and 159 reaction energies to 0.012 eV (1%). A finer k-mesh moved such values by under 0.01 eV on average (under 1%), and by 0.17 eV at most.", "Energies are electronic ones, extrapolated to no smearing, with no zero-point, thermal or entropy terms and no spin–orbit coupling. They hold for this slab and coverage, and the slab's size wasn't varied for this case."], "doubts": ["Some of these results are doubtful; see the notes after them."], "reacting_bonds": {"site_and_mechanism": "the two groups join and leave", "bonds_to_form": ["Br160–H159"], "bonds_to_break": ["Ge12–H159"], "pairs_that_the_search_drew_together": ["Ge12–Br160"], "bonds_free_to_break_or_stay": ["Ge11–Br160"]}, "outcome": "One saddle was found on the path. The path's largest rise is from the surface before the step to the products apart.", "values": [{"quantity": "barrier", "definition": "The energy of the saddle less that of the surface before the step.", "eV": {"r²SCAN+rVV10": 1.98, "HSE06-D3(BJ)": 1.94, "rev-vdW-DF2": 1.6, "RPBE": 1.59, "ωB97M-V on a cluster": 1.96}, "agreement": "The slab's 3 methods with dispersion span 0.38 eV, or 19% of r²SCAN+rVV10's value.", "zero_point_term_to_add_eV": {"r²SCAN+rVV10": -0.04}}, {"quantity": "reverse barrier", "definition": "The energy of the saddle less that of the path's end.", "eV": {"r²SCAN+rVV10": 0.02, "HSE06-D3(BJ)": 0.03, "rev-vdW-DF2": 0.03, "RPBE": -0.01, "ωB97M-V on a cluster": 0.03}, "agreement": "The slab's 3 methods with dispersion span 0.01 eV.", "zero_point_term_to_add_eV": {"r²SCAN+rVV10": -0.01}}, {"quantity": "largest rise", "definition": "Each method's own largest rise from one state to a later one, between the reactants and the products, among the states that it calculated. In r²SCAN+rVV10 it's from the surface before the step to the products apart.", "eV": {"r²SCAN+rVV10": 2.3, "HSE06-D3(BJ)": 2.31, "rev-vdW-DF2": 1.89, "RPBE": 1.61, "ωB97M-V on a cluster": 2.35}, "agreement": "The slab's 3 methods with dispersion span 0.42 eV, or 18% of r²SCAN+rVV10's value.", "zero_point_term_to_add_eV": {"r²SCAN+rVV10": -0.07}}, {"quantity": "reaction energy", "definition": "The energy of the products apart less that of the surface before the step. It's negative where the step releases energy. The surface after is the lowest of 3 relaxed forms.", "eV": {"r²SCAN+rVV10": 2.3, "HSE06-D3(BJ)": 2.31, "rev-vdW-DF2": 1.89, "RPBE": 1.59, "ωB97M-V on a cluster": 2.35}, "agreement": "The slab's 3 methods with dispersion agree on the sign, and span 0.42 eV, or 18% of r²SCAN+rVV10's value. RPBE, without dispersion, has the same sign as r²SCAN+rVV10.", "zero_point_term_to_add_eV": {"r²SCAN+rVV10": -0.07}}, {"quantity": "reaction energy before anything leaves", "definition": "The energy of the path's end less that of the surface before the step.", "eV": {"r²SCAN+rVV10": 1.95, "HSE06-D3(BJ)": 1.91, "rev-vdW-DF2": 1.57, "RPBE": 1.61, "ωB97M-V on a cluster": 1.93}, "agreement": "The slab's 3 methods with dispersion agree on the sign, and span 0.38 eV, or 19% of r²SCAN+rVV10's value. RPBE, without dispersion, has the same sign as r²SCAN+rVV10.", "zero_point_term_to_add_eV": {"r²SCAN+rVV10": -0.03}}, {"quantity": "desorption energy of what leaves", "definition": "The energy of the products apart less that of the path's end. It includes the surface's relaxation afterwards, and no barrier to it was searched for.", "eV": {"r²SCAN+rVV10": 0.35, "HSE06-D3(BJ)": 0.4, "rev-vdW-DF2": 0.33, "RPBE": -0.01, "ωB97M-V on a cluster": 0.42}, "agreement": "The slab's 3 methods with dispersion agree on the sign, and span 0.07 eV, or 20% of r²SCAN+rVV10's value.", "zero_point_term_to_add_eV": {"r²SCAN+rVV10": -0.04}}], "rate_constants": {"about": "log₁₀ of rates in s⁻¹ over one saddle at one site, by harmonic transition-state theory. Each takes its method's energies, and r²SCAN+rVV10's quantum vibrations of the atoms that the zero-point terms cover, with those under 50 cm⁻¹ raised to that. The spread is that of the methods with dispersion. It isn't the whole error, since tunnelling, other paths, anharmonic motion and the other atoms' entropy are left out. None is given where a barrier is too low for the theory, or from a molecule that the method binds by under 3kT. They haven't been checked against measurements, and aren't rates of growth or etching.", "tables": [{"of": "From the surface before the step over the saddle. The products lie above this saddle, so the whole step can be far slower.", "rates": [{"celsius": 300, "log10_per_second": {"r²SCAN+rVV10": -3.1, "HSE06-D3(BJ)": -2.7, "rev-vdW-DF2": 0.3, "RPBE": 0.3, "ωB97M-V on a cluster": -2.9}, "spread_in_decades": 3.4}, {"celsius": 400, "log10_per_second": {"r²SCAN+rVV10": -0.4, "HSE06-D3(BJ)": -0.2, "rev-vdW-DF2": 2.4, "RPBE": 2.4, "ωB97M-V on a cluster": -0.3}, "spread_in_decades": 2.8}, {"celsius": 500, "log10_per_second": {"r²SCAN+rVV10": 1.5, "HSE06-D3(BJ)": 1.7, "rev-vdW-DF2": 3.9, "RPBE": 4.0, "ωB97M-V on a cluster": 1.6}, "spread_in_decades": 2.4}]}]}, "states": {"about": "All of these are r²SCAN+rVV10's, unless a key names another method. An atom's number is its place in the cell, and a bonded neighbour is any atom within about 1.3 times the sum of the covalent radii, which at a saddle can be a mere contact. Energies count from the surface before the step, with any arriving gas far away. An imaginary wavenumber is from DFT's curvature along a direction that the optimiser's model gave, so its size is a lower limit. Stiff vibrations are the harmonic ones above 1300 cm⁻¹, of the atoms around the reacting bonds alone. Bader's charges are left out where their basins were doubtful, and on a slab with covalent bonds between like atoms, where their signs can mislead. Löwdin's are on another scale, and are too positive by the electrons that their orbitals miss, as their mean shows. A slab's gap and edges are those of the whole thin slab at its k-points, surface states and underside included, so they aren't the material's own. Those points omit Γ, so they can overstate even the slab's gap, and serve only to compare states. Where a molecule has no bound empty level, its LUMO is a state of its box. The dipole is the whole cell's, and is positive where its positive end is on top.", "in_order": [{"state": "the surface before the step", "is": "a minimum", "energy_eV": 0.0, "lengths_Å": {"Br160–H159": 3.89, "Ge12–H159": 1.54, "Ge12–Br160": 3.97, "Ge11–Br160": 2.35}, "stiff_vibrations_per_cm": [2064], "bonded_neighbours_Å": {"Ge11": "Br160 2.35, Ge23 2.45, Ge27 2.45, Ge12 2.50", "Ge12": "H159 1.54, Ge28 2.45, Ge24 2.45, Ge11 2.50", "H159": "Ge12 1.54", "Br160": "Ge11 2.35"}, "loewdin_charges_e": {"Ge11": 0.24, "Ge12": 0.1, "H159": -0.01, "Br160": -0.23, "mean of all atoms": 0.03}, "gap_eV": {"r²SCAN+rVV10": 1.78, "HSE06-D3(BJ)": 2.17}, "band_edges_from_the_vacuum_eV": {"r²SCAN+rVV10": {"highest_filled": -5.26, "lowest_empty": -3.48}, "HSE06-D3(BJ)": {"highest_filled": -5.44, "lowest_empty": -3.27}}, "dipole_e_Å": -0.02}, {"state": "the path's start", "is": "a minimum", "energy_eV": 0.0, "lengths_Å": {"Br160–H159": 3.89, "Ge12–H159": 1.54, "Ge12–Br160": 3.97, "Ge11–Br160": 2.35}}, {"state": "the saddle", "is": "a saddle", "energy_eV": 1.98, "lengths_Å": {"Br160–H159": 1.42, "Ge12–H159": 3.93, "Ge12–Br160": 4.28, "Ge11–Br160": 2.98}, "angles_deg": {"Ge12–H159–Br160": 94, "Ge11–Br160–H159": 89}, "imaginary_wavenumber_per_cm": 107, "stiff_vibrations_per_cm": [2590], "bonded_neighbours_Å": {"Ge11": "Ge27 2.45, Ge23 2.45, Ge12 2.54", "Ge12": "Ge28 2.53, Ge24 2.53, Ge11 2.54", "H159": "Br160 1.42", "Br160": "H159 1.42"}, "loewdin_charges_e": {"Ge11": 0.19, "Ge12": -0.13, "H159": 0.23, "Br160": 0.02, "mean of all atoms": 0.03}, "gap_eV": {"r²SCAN+rVV10": 1.45, "HSE06-D3(BJ)": 1.82}, "dipole_e_Å": 0.39}, {"state": "the path's end", "is": "a minimum", "energy_eV": 1.95, "lengths_Å": {"Br160–H159": 1.44, "Ge12–H159": 4.37, "Ge12–Br160": 4.26, "Ge11–Br160": 2.95}, "stiff_vibrations_per_cm": [2387], "bonded_neighbours_Å": {"Ge11": "Ge27 2.45, Ge23 2.45, Ge12 2.54, Br160 2.95", "Ge12": "Ge28 2.53, Ge24 2.53, Ge11 2.54", "H159": "Br160 1.44", "Br160": "H159 1.44, Ge11 2.95"}, "loewdin_charges_e": {"Ge11": 0.19, "Ge12": -0.11, "H159": 0.21, "Br160": 0.01, "mean of all atoms": 0.03}, "gap_eV": {"r²SCAN+rVV10": 1.46, "HSE06-D3(BJ)": 1.84}, "dipole_e_Å": 0.29}, {"state": "the surface after the step", "is": "a minimum", "bonded_neighbours_Å": {"Ge11": "Ge27 2.44, Ge23 2.44, Ge12 2.50", "Ge12": "Ge11 2.50, Ge28 2.52, Ge24 2.52"}, "loewdin_charges_e": {"Ge11": 0.21, "Ge12": -0.1, "mean of all atoms": 0.03}, "gap_eV": {"r²SCAN+rVV10": 1.12, "HSE06-D3(BJ)": 1.51}, "band_edges_from_the_vacuum_eV": {"r²SCAN+rVV10": {"highest_filled": -5.08, "lowest_empty": -3.96}, "HSE06-D3(BJ)": {"highest_filled": -5.24, "lowest_empty": -3.73}}, "dipole_e_Å": 0.15}, {"state": "the leaving gas", "is": "a molecule of HBr", "lengths_Å": {"Br160–H159": 1.42}, "stiff_vibrations_per_cm": [2636], "bonded_neighbours_Å": {"H159": "Br160 1.42", "Br160": "H159 1.42"}, "loewdin_charges_e": {"H159": 0.22, "Br160": -0.14, "mean of all atoms": 0.04}, "homo_lumo_gap_eV": {"r²SCAN+rVV10": 6.8, "HSE06-D3(BJ)": 7.32}}]}, "structures": {"about": "Positions in Å of the reacting groups and the atoms that hold them, with the vacuum along +z. The slab is periodic in its plane, so two bonded atoms may be printed a cell apart. The minima and saddles are r²SCAN+rVV10's.", "the path's start": "Ge11 8.77 8.00 15.27; Ge12 11.27 8.00 15.33; Ge23 8.11 5.97 14.06; Ge24 11.89 6.00 14.07; Ge27 8.11 10.03 14.06; Ge28 11.89 10.01 14.07; H159 11.75 8.00 16.79; Br160 7.92 8.00 17.46", "the saddle": "Ge11 9.05 8.00 15.02; Ge12 11.48 8.01 15.76; Ge23 8.10 5.96 14.06; Ge24 11.88 6.11 14.14; Ge27 8.11 10.03 14.04; Ge28 11.88 9.89 14.13; H159 8.48 9.21 18.01; Br160 7.64 8.12 17.64", "the path's end": "Ge11 9.05 8.01 15.04; Ge12 11.49 8.01 15.77; Ge23 8.09 5.97 14.08; Ge24 11.88 6.12 14.14; Ge27 8.13 10.02 13.99; Ge28 11.89 9.88 14.12; H159 7.87 9.97 17.25; Br160 7.67 8.58 17.58"}, "notes_on_the_results": {"doubts": ["At the saddle none of the step's own bonds is clearly forming or breaking: each is either well beyond a bond's length or little changed by the unstable mode, in which H159 moves most. So it's either a very loose saddle or that of another motion on the way, such as a group's turning. Values that rest on it are this path's, and a better path may lie lower."]}, "run_times": ["relaxations with the learned potential PET-MAD and D3(BJ) (160 atoms): 26 s on 8 vCPUs (AMD EPYC).", "search for the step's paths with the learned potential PET-MAD and D3(BJ) (160 atoms): 2,617 s on 16 vCPUs (AMD EPYC).", "r²SCAN+rVV10 relaxation in our DFT code, with the learned potential PET-MAD choosing the steps, 4 runs (158 to 160 atoms): 85 to 113 s each on 16 vCPUs (AMD EPYC).", "r²SCAN+rVV10 single point in our DFT code, with a search for lower electronic states, 8 runs (158 to 160 atoms): 193 to 756 s each on 16 vCPUs (AMD EPYC).", "r²SCAN+rVV10 search for saddles and their ends in our DFT code, with the learned potential PET-MAD choosing the steps (160 atoms): 3,993 s on 16 vCPUs (AMD EPYC).", "r²SCAN+rVV10 relaxation of a molecule in our DFT code, with the learned potential PET-MAD choosing the steps (2 atoms): 14 s on 8 vCPUs (AMD EPYC).", "r²SCAN+rVV10 single point of a molecule in our DFT code, with a search for lower electronic states (2 atoms): 18 s on 8 vCPUs (AMD EPYC).", "rev-vdW-DF2 single point of a molecule in our DFT code, with a search for lower electronic states (2 atoms): 12 s on 8 vCPUs (AMD EPYC).", "RPBE single point of a molecule in our DFT code, with a search for lower electronic states (2 atoms): 6 s on 8 vCPUs (AMD EPYC).", "HSE06-D3(BJ) single point of a molecule in our DFT code, with a search for lower electronic states (2 atoms): 13 s on 8 vCPUs (AMD EPYC).", "rev-vdW-DF2 single point in our DFT code, with a search for lower electronic states (160 atoms): 132 s on 16 vCPUs (AMD EPYC).", "RPBE single point in our DFT code, with a search for lower electronic states (160 atoms): 129 s on 16 vCPUs (AMD EPYC).", "HSE06-D3(BJ) single point in our DFT code, with a search for lower electronic states (160 atoms): 36 s on one H200.", "rev-vdW-DF2 single points on 3 structures in our DFT code, with a search for lower electronic states (160 atoms): 401 s on 16 vCPUs (AMD EPYC).", "RPBE single points on 3 structures in our DFT code, with a search for lower electronic states (160 atoms): 381 s on 16 vCPUs (AMD EPYC).", "HSE06-D3(BJ) single points on 3 structures in our DFT code, with a search for lower electronic states (160 atoms): 101 s on one H200.", "r²SCAN+rVV10 force constants by finite differences in our DFT code, 4 runs (158 to 160 atoms): 715 to 1,202 s each on 16 vCPUs (AMD EPYC).", "r²SCAN+rVV10 force constants by finite differences in our DFT code (2 atoms): 23 s on 8 vCPUs (AMD EPYC).", "single points of a molecule or a capped cluster in HSE06-D3(BJ), ωB97M-V, r²SCAN+rVV10, in a triple-zeta basis, in our DFT code, 3 runs (23 atoms): 43 to 47 s each on 16 vCPUs (AMD EPYC).", "single points of a molecule or a capped cluster in HSE06-D3(BJ), ωB97M-V, r²SCAN+rVV10, in a triple-zeta basis, in our DFT code, 2 runs (2 to 21 atoms): 5 to 61 s each on 8 vCPUs (AMD EPYC)."]}